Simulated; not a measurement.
{"formula": "Ca3ZrRh4", "space_group": "P4/mmm", "property": "optical response and colour of a metal", "method": {"name": "r²SCAN", "program": "dft", "known_error": "In our tests on 21 metals, its reflectance near 633 nm missed the measured one by 4 percentage points in the median, but by 19 to 28 in copper, TiN and AuAl₂, and in an earlier test by 38 in VN."}, "notes": ["The spectrum is that of independent particles, without local fields or spin–orbit coupling. The free electrons' damping isn't calculated, but taken as 0.1 eV. The transitions between bands are smeared by 0.1 eV, and their lifetimes, which would smooth peaks and dips, are left out.", "A reflectance is a flat surface's at normal incidence, and the colour is that of its mirror reflection in daylight. They and ε are means over polarisations. The film is free-standing and has that mean ε, and the sunlight is AM1.5G. The sphere is far smaller than the wavelength, and a value for a range is a mean over photon energy.", "The lowest plasmon is taken as the first energy at which ε₁ rises through zero with an ε₂ under 2, or under 5 if that zero is sharp. The strongest peak of energy loss can lie far higher. Over 8 eV ε₁ often grazes zero, so the plasmon can be many eV wide, and another zero could have counted. Its energy hasn't been tested against measurement."], "values": {"unscreened_plasma_energy_of_free_electrons_eV": 4.83, "polarisation_of_plasmon_and_onset": "none, as they are those of the mean ε", "lowest_plasmon_eV": 10.99, "interband_onset_eV": null, "reflectance_percent": {"450 nm": 38, "550 nm": 51, "633 nm": 58, "650 nm": 60}, "permittivity_at_633_nm": {"ε1": -6.0, "ε2": 11}, "interband_ε2": {"0.5 eV": 84, "0.75 eV": 50, "1 eV": 33, "1.25 eV": 19, "1.5 eV": 15, "2 eV": 10, "3 eV": 8.0, "5 eV": 8.7}, "plasmonic_quality_−ε1/ε2_at_633_nm": 0.57, "colour_CIELAB": {"L*": 77, "a*": 1, "b*": 13, "C*": 13}, "sunlight_absorbed_by_an_opaque_piece_percent": 38, "daylight_through_a_10_nm_film_percent": 40, "width_of_hyperbolic_range_eV": 0.0, "absorption_of_a_small_sphere_in_water_um2_per_um3": {"400 to 700 nm": 26, "700 to 1350 nm": 5.9}, "mean_interband_ε2_from_800_to_2500_nm": 37}, "structure": {"cell": {"a": 3.323, "c": 13.844}, "sites": [["Ca", "1a", 0, 0, 0], ["Ca", "2g", 0, 0, 0.2499], ["Zr", "1b", 0, 0, 0.5], ["Rh", "2h", 0.5, 0.5, 0.1266], ["Rh", "2h", 0.5, 0.5, 0.3933]], "relaxed_in": "r²SCAN", "starting_structure": "a calculated one from the Alexandria database"}, "ground_state": {"method": "r²SCAN", "program": "dft", "energy_above_hull_meV_per_atom": 59, "magnetic_order": "none"}, "notes_on_the_results": {"notes": ["The free electrons' plasma energy is 4.83 eV (4.8 across c and 4.9 along c). The mean ε₁ first rises through zero at 2.78 eV, but with an ε₂ of 7.5 that is too damped to count as a plasmon. The lowest zero that is sharp, or has little loss, is the plasmon at 10.99 eV.", "Up to 8 eV, the mean ε₂ of the transitions between bands has a local peak of 9.3 at 4.5 eV. It is already over 1 at 0.3 eV, the lowest energy that is looked at, so no onset is given. A clear window, in which it stays under 1 just above the plasmon, is looked for only where the plasmon lies under 5 eV.", "At 633 nm, depending on the polarisation, it reflects 60% across c and 53% along c, a contrast of 8 points by the unrounded values.", "The absorption of a small sphere of it in water has no strong, clear peak between 0.5 and 5 eV. The sphere's plasmon needs ε₁ near −3.5 and a small ε₂.", "From 4.75 eV to 5.09 eV, ε₁ is negative for one polarisation and positive for another, and that is the widest of several such stretches. But to count as hyperbolic it has to be larger in size than ε₂ in both, and no such range is 0.05 eV wide. Within that stretch it comes nearest at 4.92 eV, where ε is 0.56 + 8.7i across c and −0.52 + 8.8i along c."]}, "run_times": {"this_property": ["r²SCAN single point with independent-particle optics (8 atoms, 392 k-points, 141 bands, k·p interpolation between the k-points): 92 s on 4 vCPUs (AMD EPYC)."]}}